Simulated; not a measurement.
{"formula": "ZnSnP2", "space_group": "P-4m2", "property": "surface energy and band edges", "of": {"face": "(1 0 0)", "terminations": ["SnP, with ZnP at 2.00 Å beneath it as cut", "ZnP, with SnP at 2.00 Å beneath it as cut"]}, "method": {"name": "r²SCAN on a slab, with HSE06 for the band edges that are marked so", "program": "dft", "known_error": "We haven't tested such a face's values against measurement."}, "notes": ["The surface stress is rough: in our test on one face of a metal, it went from 0.8 to 1.9 N/m with the mesh and the thickness.", "The cut breaks 4.4 Sn–P (2.52 Å) and 4.4 Zn–P (2.38 Å) bonds per nm², for the two new faces together.", "The slab's two sides differ, so its energy and stress are their means, and any pair of numbers is in the order of the terminations.", "The slab is bare and stoichiometric. A learned potential (PET-OMat) chose its cut and starting positions, from which r²SCAN relaxed it, with its middle held. A reconstruction may have been missed.", "The values leave out spin–orbit coupling."], "caution": "Some of these results are doubtful; see the notes after them.", "values": {"mean_surface_energy_J_per_m2": 0.98, "ionisation_energy_eV": null, "electron_affinity_eV": null, "mean_tensile_surface_stress_averaged_over_directions_N_per_m": 0.6, "outer_atoms_move_out_from_slab_middle_A": [{"Sn": -0.18, "P": 0.21}, {"Zn": -0.42, "P": 0.13}]}, "structure": {"cell": {"a": 4.004, "c": 5.634}, "sites": [["Zn", "1a", 0, 0, 0], ["Sn", "1c", 0.5, 0.5, 0.5], ["P", "2g", 0, 0.5, 0.2269]], "relaxed_in": "r²SCAN", "starting_structure": "a calculated one from the Alexandria database", "slab": {"atoms": 24, "thickness_A": 24.0, "surface_cell": {"a": 4.0, "b": 5.63, "gamma": 90.0}}}, "ground_state": {"method": "r²SCAN", "program": "dft", "energy_above_hull_meV_per_atom": 0, "magnetic_order": "none"}, "notes_on_the_results": {"notes": ["Once relaxed, the slab seems to have an electric field inside, which tilts its levels from one face to the other. So its levels are unreliable, and aren't given as values.", "The slab has no gap, because its faces have states of their own or charge passes between them. Moments or a larger reconstruction could open a gap and lower the energy.", "Another cut of this face gives 0.94 J/m².", "The remaining notes are on the crystal's structure and ground state.", "At its size, the gap in r²SCAN is typically 20 to 40% too narrow, by our tests, and can be under half the real one."]}, "run_times": {"this_property": ["The learned potential PET-OMat, first guess at the structure, which DFT may not use (4 atoms): 8 s on 4 vCPUs (Intel Xeon).", "The learned potential PET-OMat, screening and relaxations of candidate slabs, 4 runs (at most 128 atoms): from 31 s (1 face) to 3.4 min (12 faces) on 16 vCPUs (AMD EPYC), summing to 5.4 min.", "r²SCAN relaxation in a fixed cell, 9 runs (cell with vacuum): from 13 s (16 atoms, 24 k-points, 6 steps) to 48 s (64 atoms, 8 k-points, 4 steps) on 16 vCPUs (AMD EPYC), summing to 4.2 min.", "r²SCAN single point, 15 runs: from 7 s (8 atoms, 150 k-points) to 39 s (4 atoms, 2,240 k-points) on 4 vCPUs (AMD EPYC), summing to 5.5 min.", "r²SCAN single point, 12 runs (cell with vacuum): from 14 s (24 atoms, 35 k-points) to 86 s (32 atoms, 100 k-points) on 16 vCPUs (AMD EPYC), summing to 7.0 min.", "r²SCAN single point with band energies, 3 runs (cell with vacuum): from 26 s (32 atoms, 25 k-points, bands at 17 k-points) to 78 s (48 atoms, 20 k-points, bands at 29 k-points) on 16 vCPUs (AMD EPYC), summing to 3.0 min.", "r²SCAN single point with band energies (4 atoms, 245 k-points, bands at 1 k-point): 6 s on 4 vCPUs (AMD EPYC).", "HSE06 single point with band energies (4 atoms, 245 k-points, bands at 2 k-points): 12 s on 16 vCPUs (AMD EPYC).", "HSE06 single point, 4 runs (cell with vacuum): from 24 s (24 atoms, 9 k-points) to 2.1 min (48 atoms, 6 k-points) on 16 vCPUs (AMD EPYC), summing to 4.2 min.", "Together these used 6.8 vCPU-hours.", "These runs were for 6 cuts of its faces together."]}}